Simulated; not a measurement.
{"formula": "Ge2SeS", "space_group": "Pmc2_1", "property": "band gap's change with temperature", "method": {"name": "the non-adiabatic theory of Allen, Heine and Cardona, with r²SCAN's electrons and harmonic phonons from displaced atoms in a supercell", "program": "VASP 6.6.1, with our DFT code for the Born charges, the electronic permittivity and the expansion's effect on the gap; UPET 0.3.1 for the learned potentials; phonopy 4.13.0 to test the phonons; and our own scripts for the force constants, the longest polar waves, Fröhlich's estimate and the expansion", "known_error": "In our tests on tetrahedral group IV, III–V and II–VI semiconductors, 12 slopes near 300 K were typically 12% off measurement, mostly too gentle, and 15 zero-point shifts 40% off (most against the values in Miglio et al., arXiv:2011.12765), mostly too large in size, but other crystals may err far more: in LiH the method missed nearly all of the gap's measured fall from 0 to 300 K."}, "notes": ["Each shift, and each change of the cell, is from the static crystal, whose atoms are at rest. A band edge's shift is positive upward in energy. The edges' wave vectors are the ground state's, and a real or warm crystal may order its valleys otherwise. Excitons, spin–orbit coupling and the phonons' anharmonicity are left out.", "The thermal expansion is by the quasi-harmonic approximation to first order, in the learned potential PET-OMAD, on a structure that the potential relaxed and DFT didn't. Its strains are put on the cell that is given, and DFT gives their effect on the gap.", "That expansion may be far off, as the learned potential that gives it has no dispersion, which layers, chains and molecules need.", "The phonons were calculated in one supercell, of 72 atoms and with one wave vector for its electrons, and interpolated to a mesh of 22×18×8, with a correction for longer polar waves.", "The interpolation has the atoms' dipoles but not their quadrupoles, which overstates the piezoelectric coupling to sound, and can steepen the gap's fall by a few hundredths of a meV/K.", "The vibrations are calculated without rVV10, in the cell that was relaxed with it.", "In our tests on layered HfS₂ and MoSe₂, the gap's fall from 0 to 300 K at a fixed lattice was a fifth and a half of the measured one (PMC9502516 and PMC8978178), and the expansion made both misses larger.", "Fröhlich's binding, αħω, is what the field of the polar phonons alone would give a carrier at its band edge, and is only for comparison. Its mass is the square of the mean of √m over directions and over the edge's bands, a polar phonon's energy from the edge.", "The remaining notes are on the crystal's structure and ground state.", "The gap in r²SCAN+rVV10 is typically 20 to 30% too narrow, by our tests."], "caution": "Some of these results are doubtful; see the notes after them.", "structure": {"cell": {"a": 3.703, "b": 4.499, "c": 10.748}, "sites": [["Ge", "2a", 0, 0.1086, 0], ["Ge", "2b", 0.5, 0.3558, 0.2485], ["Se", "2a", 0, 0.2617, 0.7685], ["S", "2b", 0.5, 0.2392, 0.4682]], "relaxed_in": "r²SCAN+rVV10", "starting_structure": "a calculated one from the Materials Project"}, "values": {"slope_at_300_K_meV_per_K": null, "zero_point_shift_meV": null, "shift_at_300_K_meV": null, "change_from_0_to_300_K_meV": null, "band_gap_at_300_K_in_r²SCAN+rVV10_eV": null, "by_vibrations_at_a_fixed_lattice": {"slope_at_300_K_meV_per_K": -0.29, "zero_point_shift_meV": -64, "shift_at_300_K_meV": -121}, "valence_edge_at_a_fixed_lattice": {"at": "Γ", "slope_at_300_K_meV_per_K": 0.14, "zero_point_shift_meV": 34, "shift_at_300_K_meV": 60}, "conduction_edge_at_a_fixed_lattice": {"at": "Γ", "slope_at_300_K_meV_per_K": -0.15, "zero_point_shift_meV": -30, "shift_at_300_K_meV": -62}, "frohlich_coupling": {"hole": 0.82, "electron": 0.48}, "frohlich_binding_meV": {"hole": 24, "electron": 14}, "frohlich_mass_m_e": {"hole": 1.3, "electron": 0.45}, "mean_electronic_permittivity": 11.8, "mean_static_permittivity": 19.2, "mean_polar_phonon_meV": 29, "mean_phonon_meV": 20, "rms_displacement_along_one_axis_pm": {"S": {"0 K": 5.5, "300 K": 11.6}, "Ge": {"0 K": 4.9, "300 K": 12.1}, "Se": {"0 K": 4.5, "300 K": 11.3}}}, "ground_state": {"method": "r²SCAN+rVV10", "program": "our DFT code", "energy_above_hull_meV_per_atom": 31, "band_gap_eV": 1.24, "magnetic_order": "none"}, "notes_on_the_results": {"notes": ["The expansion changes the volume by +0.43% at 0 K and +2.17% at 300 K, by which temperature it has changed a by +0.13%, b by +1.33% and c by +0.69%.", "That would move the gap by +16 meV at 0 K and +59 meV at 300 K, with a slope of +0.182 meV/K.", "With that expansion the gap's shifts at 0 and 300 K would be −48 and −62 meV, with a slope of −0.107 meV/K. Those totals are too unsure to be among the values, and the shifts at a fixed lattice aren't those of a real crystal.", "Halving that mesh moves the shifts at 0 and 300 K by 7 and 5 meV, and the slope by 0.00 meV/K.", "Another valley lies close to the valence edge, and may shift differently.", "Another valley lies close to the conduction edge, and may shift differently.", "In VASP's runs for the vibrations, the gap between the wave vectors of the ground state's edges is 1.27 eV before any shift.", "The modes that slide and bend the layers are therefore rough, and so is the slope, which they feed."]}, "run_times": {"this_property": ["Our DFT code, r²SCAN single point (8 atoms, 120 k-points): 15 s on 4 vCPUs (AMD EPYC).", "Our DFT code, r²SCAN DFPT permittivity and Born charges with their ground state (8 atoms, 120 k-points, 360-point k-mesh for the density and further k-points of its own for the field's response): 6.0 min on 4 vCPUs (Intel Xeon Platinum 8488C).", "The learned potential PET-OMAD, relaxation, and quasi-harmonic phonons in supercells (8-atom unit cell): 57 s on 4 vCPUs (Intel Xeon).", "Our DFT code, r²SCAN+rVV10 single point, 4 runs (8 atoms, 210 k-points): 19 to 21 s each on 4 vCPUs (AMD EPYC), summing to 81 s.", "Our DFT code, r²SCAN+rVV10 single point with band energies, 9 runs (8 atoms, 60 k-points): from 7 s (bands at 4 k-points) to 19 s (bands at 48 k-points) on 4 vCPUs (AMD EPYC), summing to 1.9 min."]}}